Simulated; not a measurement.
{"formula": "Ni4Pd5Ag", "space_group": "P4/mmm", "property": "relaxed structure and formation energy", "method": {"name": "r²SCAN", "program": "dft", "known_error": "On magnetic metals in our tests, it missed measured formation enthalpies by 0.08 eV per atom and volumes by 2% on average. Its competing phases and elements may have used any of our builds. Put on one zero, their energies agreed within 0.13 meV per atom in nine of ten, but about one magnetic run in fifty ended in another state."}, "notes": ["A learned potential took the relaxation's first steps, and DFT finished it. No distortion of lower symmetry was looked for, except any that an order of spins or orbitals brings, so the crystal may be unstable against one.", "The hull is built from a list of measured and predicted phases of these elements, in the same method. Most of those were relaxed by a learned potential and then loosely by DFT, which in a few left the potential's cell as it was.", "In our tests the cohesive energies of 22 transition metals missed by 0.4 eV per atom on average, and a compound carries its elements' errors in proportion.", "The states at the Fermi level are averaged over about 0.1 eV.", "A label such as Ni1 counts that element's sites, in the structure's order.", "The formation energy is relative to ferromagnetic fcc Ni, fcc Pd (ferromagnetic in r²SCAN, unlike the real metal; the moments lower that metal by about 10 meV per Pd atom) and fcc Ag.", "Our list of phases has no other structure of this formula, so none was compared.", "r²SCAN can give a metal moments that are too large, or that the real one lacks, and can choose the wrong order."], "caution": "Some of these results are doubtful; see the notes after them.", "structure": {"cell": {"a": 2.73, "c": 18.162}, "sites": [["Ni", "2g", 0, 0, 0.0959], ["Ni", "2g", 0, 0, 0.2886], ["Pd", "1c", 0.5, 0.5, 0], ["Pd", "2h", 0.5, 0.5, 0.1927], ["Pd", "2h", 0.5, 0.5, 0.3829], ["Ag", "1b", 0, 0, 0.5]], "relaxed_in": "r²SCAN", "before_relaxation": {"source": "a calculated one from the Alexandria database", "space_group": "P4/mmm", "cell": {"a": 2.743, "c": 18.539}, "sites": [["Ni", "2g", 0, 0, 0.0962], ["Ni", "2g", 0, 0, 0.2881], ["Pd", "1c", 0.5, 0.5, 0], ["Pd", "2h", 0.5, 0.5, 0.1922], ["Pd", "2h", 0.5, 0.5, 0.3832], ["Ag", "1b", 0, 0, 0.5]]}}, "values": {"formation_energy_eV_per_atom": 0.02, "energy_above_hull_meV_per_atom": 48, "cohesive_energy_eV_per_atom": 4.18, "band_gap_eV": 0.0, "states_at_fermi_level_per_eV_per_atom": 1.09, "unenhanced_sommerfeld_coefficient_mJ_per_K2_per_mol_of_atoms": 2.57, "density_g_per_cm3": 10.73, "volume_Å3_per_atom": 13.53, "magnetic_order": "ferromagnetic", "kind_of_order_is_decided_in_this_method": false, "net_moment_μB_per_formula_unit": 5.04, "dimensions_of_bonding": 3, "is_polar": false, "nearest_neighbours_Å": {"Ni–Pd": 2.58, "Ag–Ag": 2.73}, "neighbours": {"Ni1": "8 Pd (4 at 2.60 and 4 at 2.61 Å) and 4 Ni at 2.73 Å [cuboctahedron]", "Ni2": "8 Pd (4 at 2.58 and 4 at 2.60 Å) and 4 Ni at 2.73 Å [cuboctahedron]", "Pd1": "8 Ni at 2.60 Å and 4 Pd at 2.73 Å [cuboctahedron]", "Pd2": "8 Ni (4 at 2.60 and 4 at 2.61 Å) and 4 Pd at 2.73 Å [cuboctahedron]", "Pd3": "4 Ni at 2.58 Å, 4 Pd at 2.73 Å and 4 Ag at 2.87 Å [cuboctahedron]", "Ag": "4 Ag at 2.73 Å and 8 Pd at 2.87 Å [cuboctahedron]"}, "shortest_distances_of_other_pairs_Å": {"Ni–Ag": 3.84}, "lowest_mixture_of_other_formulas": [{"formula": "NiPd3", "space_group": "P4/mmm", "share_of_atoms": 0.533, "formation_energy_eV_per_atom": -0.023, "structure_is_by_analogy": true}, {"formula": "Ni", "share_of_atoms": 0.267}, {"formula": "PdAg", "space_group": "R-3m", "share_of_atoms": 0.2, "formation_energy_eV_per_atom": -0.076, "structure_is_from": "the Materials Project"}], "energy_above_that_mixture_meV_per_atom": 48}, "notes_on_the_results": {"notes": ["The magnetic order is undecided, since the lowest states are too close to rank with confidence."]}, "run_times": {"relaxation_and_ground_state": ["The learned potential PET-OMat, first guess at the structure, which DFT may not use (10 atoms): 9 s on 4 vCPUs (AMD EPYC).", "r²SCAN single point, 9 runs (10 atoms): from 15 s (72 k-points, spin-polarised) to 44 s (392 k-points, spin-polarised, light settings) on 4 vCPUs (AMD EPYC), summing to 4.2 min.", "r²SCAN single point, 23 runs (spin-polarised): from 14 s (20 atoms, 196 k-points, light settings) to 4.5 min (40 atoms, 256 k-points) on 16 vCPUs (AMD EPYC), summing to 16 min.", "r²SCAN relaxation, 3 runs (spin-polarised): from 23 s (10 atoms, 288 k-points, 5 steps) to 9.4 min (40 atoms, 256 k-points, 7 steps) on 16 vCPUs (AMD EPYC), summing to 12 min.", "r²SCAN single point, 2 runs (20 atoms, 200 k-points, spin-polarised, light settings): 32 to 34 s each on 16 vCPUs (AMD EPYC).", "r²SCAN single point with band energies (10 atoms, 1,024 k-points, bands at 198 k-points, spin-polarised): 32 s on 16 vCPUs (AMD EPYC).", "Together these used 8.3 vCPU-hours."]}}